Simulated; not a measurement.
{"formula": "Sr2BiGaO6", "space_group": "I4/m", "property": "phonon spectrum", "method": {"name": "harmonic phonons by finite displacements in r²SCAN", "program": "Our DFT code for the forces and phonopy 4.13 for the interpolation, with our own scripts for the force constants and sums", "known_error": "In our tests of r²SCAN, 11 of 136 crystals with a measured structure had an imaginary mode, and in 7 crystals whose lowest mode was at 20i to 73i cm⁻¹, VASP's lay within 9 cm⁻¹ of it."}, "notes": ["The force constants are from frozen waves at 4 distinct wavevectors, on a superlattice that is at least 11 Å across.", "The LO–TO splitting is from Born charges and ε∞ found by perturbation theory in our DFT code with r²SCAN.", "The zone's boundary is listed only where a wave doubles the cell.", "The dispersion's lines are in the reciprocal axes of the conventional cell, and run from Γ up to the wave that doubles the primitive cell. A point with * is interpolated, which is least sure for the lowest branches, and can make a real mode imaginary. At ζ = 0 the longitudinal modes have their shift for that direction. A mode with * that lies below the lowest calculated one may be the interpolation's own error.", "A negative frequency is an imaginary one.", "Wavevectors q are in the reciprocal axes of the conventional cell.", "The vibrations are calculated without spin–orbit coupling, which can shift them with such heavy atoms."], "caution": "Some of these results are doubtful; see the notes after them.", "values": {"has_imaginary_modes": true, "most_imaginary_frequency_cm-1": -56, "most_imaginary_at": "Γ", "highest_frequency_cm-1": 711, "optical_frequencies_at_gamma_cm-1": [-56, -56, 129, 129, 143, 143, 150, 160, 210, 210, 217, 235, 235, 239, 261, 273, 286, 286, 359, 359, 384, 432, 455, 572, 589, 589, 698], "frequencies_at_zone_boundary_cm-1": {"q = (1/2, 1/2, 0)": [-46, 84, 91, 105, 106, 129, 131, 135, 143, 153, 198, 217, 223, 239, 246, 261, 280, 280, 286, 293, 323, 360, 402, 405, 443, 575, 582, 589, 629, 707], "q = (1/2, 0, 1/2)": [53, 86, 86, 99, 103, 113, 131, 161, 162, 172, 175, 196, 203, 217, 219, 231, 266, 270, 313, 315, 328, 333, 398, 409, 507, 522, 546, 562, 667, 707], "q = (0, 0, 1)": [75, 75, 95, 95, 99, 127, 127, 139, 148, 186, 186, 194, 223, 223, 238, 283, 283, 285, 292, 292, 305, 305, 404, 406, 462, 580, 595, 595, 630, 705]}, "dispersion_cm-1": {"(ζ, 0, 0)": {"ζ = 0": [-56, -56, 0, 0, 0, 129, 143, 143, 147, 150, 160, 210, 217, 224, 235, 239, 260, 261, 273, 286, 359, 359, 382, 384, 432, 455, 572, 589, 669, 698], "ζ = 1/2*": [68, 71, 91, 100, 104, 119, 132, 150, 152, 156, 164, 200, 217, 230, 243, 261, 270, 270, 279, 285, 334, 352, 394, 403, 491, 522, 562, 575, 659, 702], "ζ = 1": [75, 75, 95, 95, 99, 127, 127, 139, 148, 186, 186, 194, 223, 223, 238, 283, 283, 285, 292, 292, 305, 305, 404, 406, 462, 580, 595, 595, 630, 705]}, "(ζ, ζ, 0)": {"ζ = 0": [-56, -56, 0, 0, 0, 129, 143, 143, 147, 150, 160, 210, 217, 224, 235, 239, 260, 261, 273, 286, 359, 359, 382, 384, 432, 455, 572, 589, 669, 698], "ζ = 1/6*": [-58, 45, 55, 72, 81, 124, 134, 140, 143, 154, 158, 212, 222, 223, 229, 256, 262, 265, 273, 280, 354, 371, 380, 389, 437, 485, 573, 587, 661, 700], "ζ = 1/4*": [-56, 64, 74, 108, 110, 119, 125, 136, 152, 156, 157, 207, 219, 226, 234, 263, 264, 274, 276, 278, 348, 376, 382, 393, 439, 518, 573, 585, 653, 702], "ζ = 1/2": [-46, 84, 91, 105, 106, 129, 131, 135, 143, 153, 198, 217, 223, 239, 246, 261, 280, 280, 286, 293, 323, 360, 402, 405, 443, 575, 582, 589, 629, 707]}, "(0, 0, ζ)": {"ζ = 0": [-56, -56, 0, 0, 0, 129, 129, 143, 143, 150, 164, 210, 210, 235, 235, 239, 242, 273, 286, 286, 359, 359, 384, 398, 432, 455, 589, 589, 663, 698], "ζ = 1/2*": [56, 56, 91, 91, 109, 125, 125, 125, 146, 146, 168, 201, 217, 217, 239, 252, 252, 278, 285, 285, 345, 345, 396, 398, 458, 505, 592, 592, 649, 707], "ζ = 1": [75, 75, 95, 95, 99, 127, 127, 139, 148, 186, 186, 194, 223, 223, 238, 283, 283, 285, 292, 292, 305, 305, 404, 406, 462, 580, 595, 595, 630, 705]}}, "density_of_states": {"bin_width_cm-1": 40, "percent_of_modes": [1, 5, 13, 12, 7, 12, 9, 8, 5, 3, 4, 2, 3, 3, 6, 0, 3, 3], "percent_imaginary": 0.5}, "mean_frequency_cm-1": null, "zero_point_energy_meV_per_atom": null, "vibrational_entropy_J_per_K_mol_atoms": null, "isochoric_heat_capacity_J_per_K_mol_atoms": null}, "structure": {"cell": {"a": 5.623, "c": 8.225}, "sites": [["Sr", "4d", 0, 0.5, 0.25], ["Bi", "2a", 0, 0, 0], ["Ga", "2b", 0, 0, 0.5], ["O", "4e", 0, 0, 0.2544], ["O", "8h", 0.2058, 0.3096, 0]], "relaxed_in": "r²SCAN", "starting_structure": "a calculated one from the Alexandria database"}, "ground_state": {"method": "r²SCAN", "program": "our DFT code", "energy_above_hull_meV_per_atom": 22, "magnetic_order": "none"}, "notes_on_the_results": {"notes": ["There are imaginary modes at 2 of the 4 wavevectors that were calculated. The lowest calculated mode is 56i cm⁻¹ at Γ. It has 90% of its kinetic energy on O and 10% on Sr. O moves furthest. So the crystal would distort at 0 K, unless zero-point motion prevents it. Heat can make such a structure stable, which harmonic phonons can't show.", "The optical frequencies at Γ are without the shift of the longitudinal modes, which takes none above the highest.", "The sums over the modes don't count as values, since they need every mode to be real. With every imaginary mode, which is 0.5% of all, taken as a real one of the same size, the sums over the zone give a mean frequency of 285 cm⁻¹, a zero-point energy of 53.0 meV per atom, and at 298 K an entropy of 24.7 and a heat capacity of 20.7 J/(K·mol of atoms). The lowest gap in the spectrum runs from 409 to 432 cm⁻¹.", "The remaining notes are on the crystal's structure and ground state.", "At its size, the gap in r²SCAN is typically 20 to 40% too narrow, by our tests, and can be under half the real one."]}, "run_times": {"this_property": ["Our DFT code, r²SCAN single point (10 atoms, 8×8×8 k-mesh): 15 s on 4 vCPUs (AMD EPYC).", "Our DFT code, r²SCAN single point, 46 runs: from 15 s (10 atoms, 8×8×8 k-mesh) to 44 s (20 atoms, 256 k-points) on 16 vCPUs (AMD EPYC), summing to 19 min.", "Our DFT code, r²SCAN DFPT permittivity and Born charges with their ground state (10 atoms, 6×6×6 k-mesh, further k-points of its own for the field's response): 34 s on 16 vCPUs (AMD EPYC).", "phonopy, phonon spectrum and thermal properties from given force constants (10 atoms): 4 s on 4 vCPUs (AMD EPYC).", "phonopy, phonon density of states from given force constants (10 atoms): 2 s on 4 vCPUs (AMD EPYC).", "phonopy, phonon dispersion from given force constants (10 atoms): 2 s on 4 vCPUs (AMD EPYC).", "Together these used 5.4 vCPU-hours."]}}